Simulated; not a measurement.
{"material": "amorphous Be₀.₇Hf₀.₃O₁.₃ on GaN", "family": "amorphous insulators on GaN and silicon carbide", "design": {"channel": "GaN", "host": "Be", "guest": "Hf", "share": 0.3, "nitrogen": 0}, "what": "band alignment of amorphous Be₀.₇Hf₀.₃O₁.₃ on GaN(0001)", "method": "The line-up is the mean of 10 stacks in r²SCAN, and the insulator's edges are the median of 6 vibrating cells in dielectric-dependent PBE0. All were quenched with the learned potential PET-MAD. The channel's edges are HSE06's, with spin–orbit coupling. The code is our DFT code, but for the channel's lattice and spin–orbit shift and the permittivity, which are VASP's. The interfaces are abrupt, with no interlayer. A stack has a gap if r²SCAN gives it over 0.3 eV at its one k-point. The others are averaged in, and the barriers are unsound if they are the majority. The optical permittivity is from r²SCAN in VASP.", "check_against_measurements": {"summary": "Barriers for holes were compared with 18 photoemission values from three groups, mostly of simple oxides on GaN. A change of insulator within one group's values was 0.63 eV off, against 1.03 eV for predicting no change, but among the metal oxides alone it was hardly better than predicting no change. Barriers for electrons failed the same check (1.6 eV off, no better than no change), and oxynitrides, the interface's own dipole and the other properties are unchecked.", "properties": {"barrier for holes": {"bar": "missed, with an error in a change of 0.63 eV, where 0.5 was allowed and predicting no change gives 1.03", "least_change_taken_as_resolved": "0.65 eV"}}, "failed": {"barrier for electrons": "an error in a change of 1.63 eV, against a bar of 0.50 and 1.60 for predicting no change"}}, "known_limit": "Against 12 measured cases on GaN and SiC, ten of this method's conduction edges were within about 0.8 eV, as often high as low. MgO's was about 3 eV too low, and that of an oxide of Al and Ti 1.5 eV too high. So a change in the barrier for electrons between insulators was no better than predicting none.", "caveats": ["By our own rule, a cell is partly crystallised if its cations' strongest Bragg peak is over half a perfect crystal's. Glassy ones have 0.15 to 0.4 of it, and some lie between.", "The hybrid's gaps of these glasses can miss those of real films by about 2 eV either way. Silica's is 9.9 eV against a measured 8.9 (Afanas'ev and Stesmans, 2000), and MgO's barriers on GaN are 2.3 eV for holes and 0.1 for electrons, against a measured 1.2 and 2.8 (Supardan and colleagues, 2019)."], "percent_of_stacks_with_a_gap": 100.0, "channel_gap_ev": 3.154, "values": {"electron_barrier_ev": 2.448, "hole_barrier_ev": 1.509, "insulator_gap_ev": 7.111, "density_g_cm3": 5.58, "optical_permittivity": 3.294}, "standard_errors_of_sampling": {"electron_barrier_ev": 0.094, "hole_barrier_ev": 0.096, "insulator_gap_ev": 0.087, "density_g_cm3": 0.08, "optical_permittivity": 0.04}, "partly_crystallised_but_counted_with_the_rest": {"stacks": "0 of 10", "cells_of_the_glass": "0 of 6"}, "definitions": "The barrier for holes is the channel's valence edge less the insulator's, and that for electrons is the insulator's conduction edge less the channel's. By our own rule, the glass's valence edge passes over one filled level for every 20 anions, which in oxides usually puts it 0.2 to 0.7 eV under the highest, and with nitrogen can put it further. Its conduction edge passes over up to as many empty levels that are spread over fewer than ten atoms.", "run_times": ["r²SCAN and HSE06 on the channel's crystal in our DFT code (4 atoms): 11 s on 16 vCPUs (Intel Xeon).", "melt, quench and vibrations of the glass with PET-MAD, 6 runs (124 atoms): 1,548 to 3,564 s each on 4 vCPUs (AMD EPYC, Intel Xeon).", "r²SCAN relaxation of the glass in our DFT code, 6 runs (124 atoms): 141 to 421 s each on 16 vCPUs (AMD EPYC, Intel Xeon).", "levels of the glass in our DFT code, once with HSE06 and twice with dielectric-dependent PBE0, 6 runs (124 atoms): 295 to 444 s each on 16 vCPUs (AMD EPYC).", "melt and quench of the insulator on the channel with PET-MAD, 10 runs (308 atoms): 1,004 to 3,912 s each on 16 vCPUs (AMD EPYC, Intel Xeon).", "r²SCAN relaxation of the stack in our DFT code, 10 runs (398 atoms): 371 to 1,036 s each on 16 vCPUs (AMD EPYC, Intel Xeon)."]}